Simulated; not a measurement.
{"formula": "TiV3O8", "space_group": "P1", "property": "infrared spectrum", "method": {"name": "r²SCAN+U (U = 1.4 eV on Ti and 1 eV on V), from the harmonic vibrations at Γ and the Born charges, with those charges from Berry phases, and with the electronic permittivity in HSE06", "program": "dft", "known_error": "In our tests of r²SCAN on 200 measured infrared and Raman lines of 41 crystals, half of the frequencies were within 1.6% and nine in ten within 7%, soft ones worst, but no intensity was compared with a measurement; none of those tests was on a magnet."}, "notes": ["In our tests HSE06's electronic permittivity was 5% below the measured one in MnO, and 7 to 25% below PBEsol+U's in four oxides.", "By symmetry, the optical modes are 33A, seen in both Raman and infrared spectra.", "Only a few kinds of bond are examined in naming a mode's motion, so it may also stretch others.", "The lines are at their harmonic, transverse frequencies. Stability away from Γ wasn't calculated. Intensities are areas, averaged over directions and for a mole of the formula as it's written. A relative one has the largest as 100. Only the main shares of the kinetic energy are given.", "The remaining notes are on the crystal's structure and ground state.", "r²SCAN+U can choose the wrong magnetic order, or give one to a crystal that really has none.", "A U can give moments to a compound with one d electron that really has none, as it does the metal SrVO₃, and VO₂, whose ions really pair.", "With a U, an order of the d orbitals can distort a crystal far more than it really does."], "caution": "Some of these results are doubtful; see the notes after them.", "values": {"infrared_active_lines": 33, "strongest_line_cm-1": 514, "its_intensity_km_per_mol": 2079, "total_intensity_km_per_mol": 19218, "highest_polar_longitudinal_frequency_cm-1": 983, "lines": [{"frequency_cm-1": 149, "symmetry": "A", "relative_intensity": 1, "raman_active": true, "kinetic_energy": "V 69%, O 16%, Ti 15%"}, {"frequency_cm-1": 164, "symmetry": "A", "relative_intensity": 0, "raman_active": true, "kinetic_energy": "V 55%, O 38%"}, {"frequency_cm-1": 174, "symmetry": "A", "relative_intensity": 0, "raman_active": true, "kinetic_energy": "O 61%, V 28%"}, {"frequency_cm-1": 193, "symmetry": "A", "relative_intensity": 0, "raman_active": true, "kinetic_energy": "V 43%, O 34%, Ti 23%"}, {"frequency_cm-1": 203, "symmetry": "A", "relative_intensity": 19, "raman_active": true, "kinetic_energy": "V 59%, O 21%, Ti 20%"}, {"frequency_cm-1": 209, "symmetry": "A", "relative_intensity": 2, "raman_active": true, "kinetic_energy": "V 38%, O 34%, Ti 28%"}, {"frequency_cm-1": 247, "symmetry": "A", "relative_intensity": 3, "raman_active": true, "kinetic_energy": "O 81%, V 18%"}, {"frequency_cm-1": 258, "symmetry": "A", "relative_intensity": 23, "raman_active": true, "kinetic_energy": "O 90%"}, {"frequency_cm-1": 262, "symmetry": "A", "relative_intensity": 5, "raman_active": true, "kinetic_energy": "O 95%"}, {"frequency_cm-1": 270, "symmetry": "A", "relative_intensity": 29, "raman_active": true, "kinetic_energy": "O 76%"}, {"frequency_cm-1": 284, "symmetry": "A", "relative_intensity": 10, "raman_active": true, "kinetic_energy": "O 74%, V 17%"}, {"frequency_cm-1": 297, "symmetry": "A", "relative_intensity": 22, "raman_active": true, "kinetic_energy": "O 64%, V 35%"}, {"frequency_cm-1": 309, "symmetry": "A", "relative_intensity": 23, "raman_active": true, "kinetic_energy": "O 79%, V 20%"}, {"frequency_cm-1": 326, "symmetry": "A", "relative_intensity": 34, "raman_active": true, "kinetic_energy": "O 82%"}, {"frequency_cm-1": 334, "symmetry": "A", "relative_intensity": 13, "raman_active": true, "kinetic_energy": "O 63%, V 34%"}, {"frequency_cm-1": 355, "symmetry": "A", "relative_intensity": 24, "raman_active": true, "kinetic_energy": "O 66%, V 26%"}, {"frequency_cm-1": 357, "symmetry": "A", "relative_intensity": 0, "raman_active": true, "kinetic_energy": "O 59%, V 21%, Ti 20%"}, {"frequency_cm-1": 390, "symmetry": "A", "relative_intensity": 40, "raman_active": true, "kinetic_energy": "O 54%, V 41%"}, {"frequency_cm-1": 411, "symmetry": "A", "relative_intensity": 2, "raman_active": true, "kinetic_energy": "O 50%, V 35%"}, {"frequency_cm-1": 445, "symmetry": "A", "relative_intensity": 44, "raman_active": true, "kinetic_energy": "O 48%, V 44%"}, {"frequency_cm-1": 448, "symmetry": "A", "relative_intensity": 33, "raman_active": true, "kinetic_energy": "O 80%, V 18%"}, {"frequency_cm-1": 465, "symmetry": "A", "relative_intensity": 95, "raman_active": true, "kinetic_energy": "O 89%"}, {"frequency_cm-1": 475, "symmetry": "A", "relative_intensity": 32, "raman_active": true, "kinetic_energy": "O 79%, V 18%"}, {"frequency_cm-1": 500, "symmetry": "A", "relative_intensity": 44, "raman_active": true, "kinetic_energy": "O 63%, V 24%", "motion": "stretches V–O"}, {"frequency_cm-1": 514, "symmetry": "A", "relative_intensity": 100, "raman_active": true, "kinetic_energy": "O 83%", "motion": "stretches V–O"}, {"frequency_cm-1": 527, "symmetry": "A", "relative_intensity": 91, "raman_active": true, "kinetic_energy": "O 85%", "motion": "stretches V–O"}, {"frequency_cm-1": 577, "symmetry": "A", "relative_intensity": 11, "raman_active": true, "kinetic_energy": "O 83%", "motion": "stretches Ti–O and V–O"}, {"frequency_cm-1": 640, "symmetry": "A", "relative_intensity": 27, "raman_active": true, "kinetic_energy": "O 92%", "motion": "stretches V–O"}, {"frequency_cm-1": 659, "symmetry": "A", "relative_intensity": 41, "raman_active": true, "kinetic_energy": "O 93%", "motion": "stretches V–O"}, {"frequency_cm-1": 678, "symmetry": "A", "relative_intensity": 17, "raman_active": true, "kinetic_energy": "O 94%", "motion": "stretches V–O"}, {"frequency_cm-1": 720, "symmetry": "A", "relative_intensity": 29, "raman_active": true, "kinetic_energy": "O 91%", "motion": "stretches V–O and Ti–O"}, {"frequency_cm-1": 851, "symmetry": "A", "relative_intensity": 76, "raman_active": true, "kinetic_energy": "O 88%", "motion": "stretches Ti–O and V–O"}, {"frequency_cm-1": 892, "symmetry": "A", "relative_intensity": 32, "raman_active": true, "kinetic_energy": "O 79%, V 21%", "motion": "stretches V–O"}]}, "structure": {"cell": {"a": 3.714, "b": 6.357, "c": 6.435, "alpha": 106.58, "beta": 90.34, "gamma": 106.38}, "sites": [["Ti", "1a", 0, 0, 0], ["V", "1a", 0.6229, 0.2362, 0.4536], ["V", "1a", 0.6591, 0.4167, 0.0373], ["V", "1a", 0.9659, 0.826, 0.4168], ["O", "1a", 0.0811, 0.1506, 0.379], ["O", "1a", 0.177, 0.3559, 0.0197], ["O", "1a", 0.459, 0.8956, 0.4206], ["O", "1a", 0.5468, 0.0936, 0.0658], ["O", "1a", 0.6798, 0.35, 0.7205], ["O", "1a", 0.7619, 0.5063, 0.3513], ["O", "1a", 0.8705, 0.7329, 0.0925], ["O", "1a", 0.9458, 0.8861, 0.72]], "relaxed_in": "r²SCAN+U (U = 1.4 eV on Ti and 1 eV on V)", "starting_structure": "a calculated one from the Materials Project"}, "ground_state": {"method": "r²SCAN+U", "program": "dft", "energy_above_hull_meV_per_atom": 22, "magnetic_order": "ferromagnetic", "kind_of_order_is_decided_in_this_method": false}, "notes_on_the_results": {"notes": ["The second strongest line, at 465 cm⁻¹, is 95% as strong as the strongest, so a small error could make them change places.", "The Born charges, as means over directions and each element's atoms, are 5.38 for Ti, 4.93 for V and −2.52 for O. A line's dipole needn't follow from the mean Born charges, since their principal values run from 3.56 to 7.17 for V and from −5.38 to −0.70 for O.", "The remaining notes are on the crystal's structure and ground state.", "The crystal's relaxation began in space group Cm with 12 atoms in the primitive cell, and didn't keep that symmetry.", "The magnetic order is undecided, since the lowest states are too close to rank with confidence.", "The gap depends on the order: in r²SCAN+U and on the same k-points, another state, with opposed spins and no net moment, has a gap that is 0.24 eV wider."]}, "run_times": {"this_property": ["r²SCAN+U finite-difference Γ-point phonons with their ground state (12 atoms, 180 k-points, spin-polarised): 9.8 min on 16 vCPUs (AMD EPYC).", "r²SCAN+U single point with Berry-phase polarisation, 73 runs (12 atoms, 360 k-points, spin-polarised): 21 to 97 s each on 16 vCPUs, summing to 48 min.", "HSE06 single point (12 atoms, 72 k-points, spin-polarised): 5.2 min on 16 vCPUs (Intel Xeon).", "HSE06 DFPT permittivity and Born charges with their ground state (12 atoms, 72 k-points, further k-points of its own for the field's response, spin-polarised): 7.9 min on 32 vCPUs (Intel Xeon).", "Together these used 21 vCPU-hours."]}}